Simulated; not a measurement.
{"formula": "RbBe2(BO3)F2", "space_group": "R32", "property": "lattice thermal conductivity", "of": {"temperature_K": 300}, "method": {"name": "the phonons' Boltzmann equation with three-phonon, four-phonon and isotope scattering, and wave-like tunnelling between branches, on forces from r²SCAN", "program": "The DFT code, phono3py 4.13 and FourPhonon 1.3, with our own scripts for the force constants", "known_error": "In our test of r²SCAN near 300 K on 7 crystals with such strongly damped phonons, it was typically a factor of 1.4 from the measured value, and mostly too low."}, "notes": ["The conductivity is a mean over directions, for the perfect lattice as it is at 0 K, whether or not that survives to this temperature.", "The force constants were fitted to the forces in 158 randomly displaced supercells, with Born charges found by perturbation theory with r²SCAN.", "The strongest bonds set the cubic forces' share, which says little of a loosely held atom.", "The carriers' medians are weighted by the heat that each mode carries, and that of the free path needn't be the product of the other two. These medians follow whichever modes still carry the heat, so more scattering can raise them.", "The carriers' speed along a direction is only its part that way, and the figures that name no direction are of the mean.", "Branches are counted from the lowest at each wavevector.", "The phonons' mesh has 1,089 wavevectors, and a listed mode's share of the heat is that of all its equivalent wavevectors together. The modes nearest Γ also stand for the longer waves that the mesh misses, so their shares, and those of the lowest frequencies, depend on the mesh. The four-phonon rates are sampled at random, so the lifetime and share of a mode that is scattered mostly that way can be far off.", "Tunnelling between branches is in the conductivity, and is left out of the shares of the heat and of the medians.", "The grains' walls are taken to scatter every phonon. The values by axis within one grain have the bulk crystal's tunnelling.", "Wavevectors q are in the reciprocal axes of the conventional cell.", "The remaining notes are on the crystal's structure and ground state.", "The gap in r²SCAN is typically 20 to 30% too narrow, by our tests."], "caution": "Some of these results are doubtful; see the notes after them.", "structure": {"cell": {"a": 4.442, "c": 19.744}, "sites": [["Rb", "3a", 0, 0, 0], ["Be", "6c", 0, 0, 0.1952], ["B", "3b", 0, 0, 0.5], ["O", "9e", 0.3087, 0, 0.5], ["F", "6c", 0, 0, 0.2725]], "relaxed_in": "r²SCAN", "starting_structure": "a measured one from the Crystallography Open Database"}, "values": {"conductivity_W_per_m_K": 3.5, "conductivity_by_axis_W_per_m_K": {"a": 4.5, "b": 4.5, "c": 1.3}, "isotopically_pure_conductivity_W_per_m_K": 3.5, "conductivity_in_100_nm_grains_W_per_m_K": 3.2, "conductivity_by_axis_within_one_100_nm_grain_W_per_m_K": {"a": 4.3, "b": 4.3, "c": 1.0}, "frequency_below_which_heat_is_carried_in_100_nm_grains_cm-1": {"50%": 277, "90%": 577}, "percent_of_heat_by_the_lowest_three_branches_in_100_nm_grains": 24, "lattice_thermal_diffusivity_mm2_per_s": 1.7, "isochoric_heat_capacity_MJ_per_m3_K": 2.07, "heat_carriers": {"median_free_path_nm": 4.7, "median_speed_km_per_s": 3.6, "median_lifetime_ps": 1.2, "percent_of_heat_capacity_that_carries_half_the_heat": 7.1}, "heat_carriers_along_the_best_direction": {"median_speed_km_per_s": 3.0, "median_lifetime_ps": 1.1, "percent_of_heat_capacity_that_carries_half_the_heat": 4.0}, "heat_carriers_along_the_worst_direction": {"median_speed_km_per_s": 1.5, "median_lifetime_ps": 6.0, "percent_of_heat_capacity_that_carries_half_the_heat": 0.43}, "frequency_below_which_heat_is_carried_cm-1": {"50%": 265, "90%": 577}, "percent_of_heat_by_frequency_cm-1": {"0 to 100": 29, "100 to 200": 17, "200 to 300": 7, "300 to 400": 12, "400 to 500": 10, "500 to 600": 18, "600 to 700": 4, "over 700": 3}, "percent_of_heat_by_branch": {"1": 11, "2": 8, "3": 9, "4": 2, "5": 3, "6": 5, "7 to 27": 63}, "modes_that_carry_the_most_heat": [{"branch": 3, "at": "q = (0, 0, 1/3)", "equivalent_wavevectors": 2, "frequency_cm-1": 19, "speed_km_per_s": 3.4, "lifetime_ps": 53, "percent_of_heat": 1.9}, {"branch": 1, "at": "q = (1/11, 0, 0)", "equivalent_wavevectors": 6, "frequency_cm-1": 21, "speed_km_per_s": 2.6, "lifetime_ps": 20, "percent_of_heat": 1.8}, {"branch": 2, "at": "q = (1/11, 0, 0)", "equivalent_wavevectors": 6, "frequency_cm-1": 35, "speed_km_per_s": 3.0, "lifetime_ps": 8.9, "percent_of_heat": 1.0}, {"branch": 1, "at": "q = (0, 0, 1/3)", "equivalent_wavevectors": 2, "frequency_cm-1": 14, "speed_km_per_s": 2.5, "lifetime_ps": 48, "percent_of_heat": 0.9}, {"branch": 2, "at": "q = (1/11, 0, 1/3)", "equivalent_wavevectors": 6, "frequency_cm-1": 34, "speed_km_per_s": 2.7, "lifetime_ps": 12, "percent_of_heat": 0.9}, {"branch": 1, "at": "q = (0, 1/11, 1/3)", "equivalent_wavevectors": 6, "frequency_cm-1": 26, "speed_km_per_s": 2.2, "lifetime_ps": 14, "percent_of_heat": 0.7}, {"branch": 3, "at": "q = (0, 1/11, 1/3)", "equivalent_wavevectors": 6, "frequency_cm-1": 52, "speed_km_per_s": 3.6, "lifetime_ps": 5.0, "percent_of_heat": 0.6}, {"branch": 8, "at": "q = (1/11, 1/11, 1)", "equivalent_wavevectors": 12, "frequency_cm-1": 168, "speed_km_per_s": 8.2, "lifetime_ps": 0.69, "percent_of_heat": 0.6}], "heat_capacity_weighted_anharmonic_linewidth_percent_of_frequency": 4.1, "cubic_forces_at_classical_thermal_displacements_percent_of_harmonic": 14, "four_phonon_percent_of_heat_carrying_phonons_scattering": 21, "tunnelling_percent_of_conductivity": 8}, "ground_state": {"method": "r²SCAN", "program": "dft", "energy_above_hull_meV_per_atom": 0, "magnetic_order": "none"}, "notes_on_the_results": {"notes": ["The conductivity would be 30% higher without four-phonon scattering, and 1% lower in the relaxation-time approximation.", "Our own correction for the longest sound waves, which phono3py's mesh samples poorly, gives 3% of the conductivity.", "Tunnelling isn't calculated again for the mean values without four-phonon scattering, with one isotope of each element and in grains, but is held at 0.27 W/(m K).", "By the fitted force constants, the lowest optical mode at Γ is 76 cm⁻¹, moving the atoms mostly perpendicular to c, with 44% of its kinetic energy on O and 36% on Rb; and the lowest mode of the waves that double the cell, at q = (0, 1/2, 1), is 37 cm⁻¹, moving the atoms mostly along c, with 71% of its kinetic energy on Rb and 18% on F. Under 40 cm⁻¹ the fit can be off by tens of cm⁻¹, and can hide a weak instability.", "At 300 K its phonons are strongly damped. Heat then also shifts their frequencies, which is left out, and can change the value by a third or more.", "A separate calculation of its harmonic spectrum, by frozen waves, found no imaginary mode at its own wavevectors."]}, "run_times": {"this_property": ["Drawing of randomly displaced supercells: 2 s on 4 vCPUs (Intel Xeon).", "r²SCAN single point, 160 runs: from 7 s (27 atoms, 6 k-points) to 21 s (45 atoms, 9 k-points) on 4 vCPUs (AMD EPYC), summing to 33 min.", "r²SCAN single point, 2 runs (45 atoms, 12 k-points): 8 s each on 16 vCPUs (AMD EPYC).", "r²SCAN DFPT permittivity and Born charges with their ground state (9 atoms, 108 k-points, further k-points of its own for the field's response): 12 s on 4 vCPUs (AMD EPYC).", "phono3py and FourPhonon, phonon Boltzmann transport with three-phonon scattering and randomly sampled four-phonon processes, after a fit of force constants to given forces (9 atoms, 1,089 three-phonon q-points): 4.1 min on 16 vCPUs (Intel Xeon).", "Together these used 3.4 vCPU-hours."]}}